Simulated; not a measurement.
{"formula": "LaPdSbO6", "space_group": "P312", "property": "point defect", "of": {"defect": "Zr on La's site"}, "method": {"name": "HSE06 supercell at one k-point, with the atoms held where r²SCAN left them after a search in PBEsol, and corrected for its size", "program": "VASP 6.6.1, with our DFT code for the band gap and the permittivities, and pydefect 0.10.1 for the correction"}, "notes": ["Charges from +1 to −3 were calculated, in a supercell of 72 atoms whose images lie 10.5 Å apart. There, at one mean-value k-point, away from Γ, VASP relaxed 22 defect structures with PBEsol, and then, with r²SCAN, the best at each charge that the defect held. A relaxation stops, often at its first step in the second functional, once it is predicted to gain under 4 meV more in the first or 8 meV in the second, and that gain is counted. One that runs out of steps may have up to 50 meV left. The size correction (after Kumagai and Oba) uses a static permittivity of 12.9 to 15.3 by axis.", "Where Zr has a partly filled d or f shell, its levels are less sure, since its structures and spins come from semilocal functionals, and a hybrid too can misplace such a shell.", "Each charge's spin was chosen at a k-point that splits degenerate levels, and in PBEsol unless another came close there, so a higher one may be the true one. Only the nearest neighbours are listed, so longer bonds may be left out.", "In such a compound of Pd, HSE06's gap may be too wide as well as too narrow, and the levels' depths err with it.", "The remaining notes are on the crystal's structure and ground state.", "In our tests on compounds of Rh, Ir, Pd, Pt or Au with oxygen or a halogen, the gap in r²SCAN was typically 30 to 50% narrower than HSE06's, which may itself be too wide."], "caution": "Some of these results are doubtful; see the notes after them.", "structure": {"cell": {"a": 5.232, "c": 5.237}, "sites": [["La", "1a", 0, 0, 0], ["Pd", "1d", "1/3", "2/3", 0.5], ["Sb", "1f", "2/3", "1/3", 0.5], ["O", "6l", 0.3673, 0.0014, 0.7107]], "relaxed_in": "r²SCAN", "starting_structure": "a calculated one, made by putting other elements into a structure from the Materials Project or the Crystallography Open Database and relaxing it with the learned potential PET-OMat"}, "values": {"host_band_gap_eV": 3.55, "stable_charges": null, "transition_levels": [{"charges": "+1/0", "above_valence_band_eV": 2.26, "below_conduction_band_eV": 1.29}, {"charges": "0/-1", "above_valence_band_eV": null, "below_conduction_band_eV": null}, {"charges": "-1/-2", "above_valence_band_eV": null, "below_conduction_band_eV": null}, {"charges": "-2/-3", "above_valence_band_eV": null, "below_conduction_band_eV": null}]}, "ground_state": {"method": "r²SCAN", "program": "our DFT code", "energy_above_hull_meV_per_atom": 0, "magnetic_order": "none"}, "notes_on_the_results": {"notes": ["VASP then ran HSE06 on five of the defect's structures and on the perfect cell, with the atoms held. Those are the states that were stable in r²SCAN or might become so, with any other spin that lay lowest in PBEsol but that neither of the two could hold, and the hybrid hasn't tested any other charge. The valence-band top is the perfect cell's highest level, moved by r²SCAN's step from its k-point to the true top, and the gap of 3.6 eV is HSE06's by our DFT code. These values leave out spin–orbit coupling, which narrows the ground state's gap by 0.05 eV.", "The study in r²SCAN has these doubts. At a charge of −1, but for the move of the conduction-band bottom to HSE06's, electrons are bound hardly more deeply than in the perfect crystal, if at all, and may lie on the host. So that charge isn't counted. Whether a charge more negative than 0 is stable isn't known, since that turns on an energy that this method can't give. The hybrid ran only on its structures, so a level beside a charge of −1 isn't settled here either.", "As the Fermi level rises through the gap, the defect's charge seems to go from +1 to 0, then −1, then −2, then −3. (+1/0) lies 2.26 eV above the valence-band top and 1.29 eV below the conduction-band bottom. (0/−1) isn't settled, and came out 2.42 eV above the valence-band top and 1.13 eV below the conduction-band bottom. (−1/−2) isn't settled, and came out 2.62 eV above the valence-band top and 0.93 eV below the conduction-band bottom. (−2/−3) isn't settled, and came out 2.75 eV above the valence-band top and 0.80 eV below the conduction-band bottom.", "Counting from the valence-band top, the study from r²SCAN's energies, in the same gap, has (+1/0) at 2.46 eV; (0/−1) at 2.60 eV; (−1/−2) at 2.77 eV; (−2/−3) at 2.93 eV. Not all of that study's levels are settled.", "At a charge of +1, it has 6 O at 2.21 to 2.26 Å, where La had 6 O at 2.44 Å. At a charge of 0, with one unpaired electron and 65% of the atoms' spin on one Pd, it has 6 O at 2.00 to 2.37 Å, where La had 6 O at 2.44 Å. At a charge of −1, with two unpaired electrons and 65% of the atoms' spin on two Pd, it has 6 O at 2.04 to 2.35 Å, where La had 6 O at 2.44 Å. At a charge of −2, with one unpaired electron and 65% of the atoms' spin on three Pd, it has 6 O at 2.05 to 2.36 Å, where La had 6 O at 2.44 Å. At a charge of −3, with four unpaired electrons and 64% of the atoms' spin on four Pd, it has 6 O at 2.07 to 2.38 Å, where La had 6 O at 2.44 Å.", "In r²SCAN another spin lay about as low at a charge of −2. The hybrid may not have been run with that spin, so such a charge may be more stable than it seems here."], "on_the_method": {"known_error": "Twenty donors' levels were 0.13 eV from measured ones on average, but the eight deeper than 0.1 eV were 0.3 off and the worst 1.2."}}, "run_times": {"this_property": ["Our DFT code, r²SCAN single point (9 atoms, 81 k-points): 6 s on 4 vCPUs (AMD EPYC).", "Our DFT code, HSE06 single point with band energies (9 atoms, 81 k-points, bands at 7 k-points): 1.8 min on 16 vCPUs (AMD EPYC).", "Our DFT code, r²SCAN single point with band energies (9 atoms, 6×6×6 k-mesh, bands at 4 k-points): 10 s on 4 vCPUs (AMD EPYC).", "Our DFT code, r²SCAN DFPT Γ-point phonons, permittivity and Born charges with their ground state (9 atoms, 5×5×5 k-mesh, further k-points of its own for the field's response): 99 s on 4 vCPUs (Intel Xeon Platinum 8259CL).", "pydefect, finite-size charge corrections, 29 runs: 2 to 4 s each on 4 vCPUs, summing to 63 s.", "Its runs, timed or not, include those on the perfect crystal, and the semilocal search for the defect's structures."]}}